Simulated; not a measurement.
{"formula": "Ca2Rh3IrSi4", "space_group": "P-4m2", "property": "electric field gradients and quadrupole couplings", "method": {"name": "r²SCAN", "program": "dft", "known_error": "These runs use's own PAW data, which differ from the ground state's."}, "notes": ["The gradients are for atoms at rest. Vzz is the tensor's principal value of largest size. A coupling is the size of eQVzz/h, for the isotope's tabulated quadrupole moment Q (Stone, IAEA, INDC(NDS)-0833, 2021). A site's number counts its element's sites in the structure's order.", "Spin–orbit coupling is left out, which can move the gradients at and beside Ir. In our tests it moved some heavy elements' by next to nothing, and Bi's in Bi₂Se₃ by over half."], "values": {"sites": {"Ca": {"Vzz_1e21_V_per_m2": 0.83, "asymmetry": 0.28, "isotope": "43Ca", "quadrupole_coupling_size_MHz": 0.821, "highest_NQR_line_MHz": 0.175}, "Rh1": {"Vzz_1e21_V_per_m2": 4.95, "asymmetry": 0.0}, "Rh2": {"Vzz_1e21_V_per_m2": -3.47, "asymmetry": 0.05}, "Ir": {"Vzz_1e21_V_per_m2": 18.1, "asymmetry": 0.0, "Vzz_axis": "along c", "isotope": "191Ir", "quadrupole_coupling_size_MHz": 357, "highest_NQR_line_MHz": 178}, "Si1": {"Vzz_1e21_V_per_m2": -2.84, "asymmetry": 0.0}, "Si2": {"Vzz_1e21_V_per_m2": -2.67, "asymmetry": 0.0}, "Si3": {"Vzz_1e21_V_per_m2": -1.62, "asymmetry": 0.61}}}, "structure": {"cell": {"a": 4.101, "c": 9.887}, "sites": [["Ca", "2g", 0, 0.5, 0.2516], ["Rh", "1a", 0, 0, 0], ["Rh", "2g", 0, 0.5, 0.6275], ["Ir", "1b", 0.5, 0.5, 0], ["Si", "1c", 0.5, 0.5, 0.5], ["Si", "1d", 0, 0, 0.5], ["Si", "2g", 0, 0.5, 0.8745]], "relaxed_in": "r²SCAN", "starting_structure": "a calculated one from the Alexandria database"}, "ground_state": {"method": "r²SCAN", "program": "dft", "energy_above_hull_meV_per_atom": 82, "magnetic_order": "none"}, "notes_on_the_results": {"notes": ["By Löwdin's projections in the DFT code, Ir's d orbitals hold 8.13 electrons, and dxy + dx²−y² − (dxz + dyz)/2 − dz² is −0.21, with z along the axis of Vzz. These counts move charge from anions to cations, so they compare only between sites with like neighbours, and to about 0.03 electron. A positive imbalance makes Vzz more positive, but uneven p orbitals, which aren't counted, often outweigh it.", "The gradient at Ir is less sure than the known error says.", "At Ca, Rh1, Rh2, Si1, Si2 and Si3, a coarser mesh of k-points may change the gradient by up to a quarter, or by 0.04 × 10²¹ V/m² where it is small."]}, "run_times": {"this_property": ["r²SCAN single point with electric field gradients (10 atoms, 2,352 k-points): 66 s on 4 vCPUs (Intel Xeon).", "r²SCAN single point with electric field gradients on a coarser k-mesh as a check (10 atoms, 1,152 k-points): 73 s on 4 vCPUs (Intel Xeon).", "r²SCAN single point (10 atoms, 576 k-points): 22 s on 4 vCPUs (AMD EPYC).", "Together these used 11 vCPU-minutes."]}}